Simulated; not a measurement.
{"property": "core-level binding energies and their shifts (XPS)", "surface": "bare α-Al₂O₃(0001)", "species": "W(CO)6 (hexacarbonyltungsten), adsorbed whole. 3 of its O are each bonded to 1 Al of the surface.", "structure_from": "r²SCAN+rVV10 in our DFT code relaxed it, after a search with a learned potential. It's the lowest structure found in which the adsorbate stays whole, and its reactions, which may lead lower, weren't searched for. In that functional it lies at -1.32 eV from the clean slab and the free adsorbate.", "series": ["Core levels after adsorption of compounds of W on bare α-Al₂O₃(0001), changing the ligands", "Core levels after adsorption of W(CO)6 on bare oxides, changing the oxide", "Core levels after adsorption of W(CO)6 on α-Al₂O₃(0001), changing how the surface is ended"], "slab": "The slab was cut from the bulk crystal, with 4 Al–O₃–Al layers, of which the lowest is held. Its back is bare and relaxed. Here its cell has 56 Al, 90 O, W and 6 C in all, on 1.37 nm², which makes 0.73 of the added species per nm².", "definition": "A binding energy is the energy that takes one electron out of that atom's core shell, with the other electrons relaxed and the nuclei held, as in the main line of an X-ray photoelectron spectrum (XPS). It counts from the clean face's vacuum level, with the substrate's own lines held where they are on the clean face, as spectra are aligned in practice. A measured spectrum counts from the sample's Fermi level, and so lies several eV lower, so it's the distances between the lines here, the substrate's included, that compare with one. A shift is this line less the other, so that a positive one is a higher binding energy. Its initial-state part is the change in the depth of the shell's Kohn–Sham level without a hole, and its final-state part is the rest, which is negative where the hole is better screened. Satellites, multiplets and vibrations are left out.", "method": "Plane-wave PAW DFT in VASP 6.6.1, in r²SCAN, HSE06 and PBEsol, all on that one structure, with a cutoff of 450 eV, real-space projectors, Gaussian smearing of 0.05 eV, the Γ point, and the Coulomb kernel cut off across the vacuum. The PAW files are Al_GW, O, W_sv_GW and C. Each energy is the difference of two self-consistent total energies, with and without the hole (ΔSCF). The hole is spherical and has no spin, and the rest of the core is frozen. The runs have no spin. The electron leaves the slab. Our own classical correction turns the thin slab, with a hole in every cell, into a thick solid with one hole. It treats the hole as a charge in a layered dielectric (after Komsa and Pasquarello, Phys. Rev. Lett. 110, 095505, 2013), whose permittivity is the slab's own answer to a field in r²SCAN. With a hole the bands' fillings are held, with few or no empty bands, so VASP's warnings of too few bands and of their order are expected. The energy is minimised until a step gains under 3 meV, or for at most 16 steps (twice, if those still gain over 30), in PBEsol from the ground state's orbitals, and then in each other functional from the last one's. That aims at the state which grows out of the ground state, though where the hole pulls an empty level down, electrons can drift into it. Charges are Bader's, from critic2, and count the hole's own. They're only a rough guide to a shift, since a hole makes its atom's basin swell, and the border between two atoms of one element moves easily. So a species' gain of Bader electrons overstates what the hole draws from the slab, most of all where its atom is bonded to the surface. A bond here is a distance within about 0.4 Å of the sum of two covalent radii.", "scale": "The calculation gives only differences, so each functional is made to match one measured line of each element, which no shift depends on: W 4f7/2 at 31.4 eV from the Fermi level in tungsten (as given by the X-Ray Data Booklet), with HSE06 made to match r²SCAN on a smaller cell of it; O 1s at 539.9 eV in H2O gas (as given by Ozaki et al., 2016); C 1s at 290.84 eV in CH4 gas (as given by Wang and Chong, 2025); Al 2p3/2 at 72.7 eV from the Fermi level in aluminium (as given by Preobrajenski et al., 2021), with HSE06 made to match r²SCAN on AlCl3 gas instead. ", "known_errors": "Our lab check was on OH, water and small molecules on oxides, half of them on TiO₂. r²SCAN missed 14 measured shifts between two lines of one element in one sample by 0.30 eV on average, or 11% of their mean size (HSE06 by 0.31 eV and PBEsol by 0.29 eV), and by 1.1 at most, and had the right sign in 14 of the 14 of 0.2 eV or more. It missed 4 distances between lines of unlike elements by 0.34 eV on average, or 0.16% (HSE06 by 0.26 eV and PBEsol by 0.53 eV), and by 0.5 at most. That met our own marks. It had no case like this one, with such a species on this sort of substrate, so these values' errors may be larger. A transition metal's own line in a compound is less sure: r²SCAN missed 6 measured shifts of Ti, Cr, Fe and Co between gases by 0.45 eV on average, or 18% (HSE06 by 0.30 eV). The scale of W and Al is set in a metallic crystal, and carries over to other materials less well. On such scales r²SCAN's binding energies of gases were off from measurements by -0.1 to +0.1 eV for Sn, -1.2 to -0.3 eV for Ti, -1.1 to -0.3 eV for Cr, +0.3 to +0.4 eV for Fe and +0.2 to +0.9 eV for Co (at most 0.3%), and no other element was tested. A distance between such a line and another element's has that error too, and shifts between like compounds should be surer. On the molecules by which we chose the PAW files, r²SCAN's shifts differed on average from those of all-electron PySCF, whose whole core relaxes, by 0.07 eV for W (1%; 4 molecules; 0.03 eV in the final-state part alone), 0.03 eV for O (2%; 8 molecules; 0.05 eV in the final-state part alone), 0.05 eV for C (1%; 10 molecules; 0.03 eV in the final-state part alone) and 0.15 eV for Al (6%; 6 molecules; 0.09 eV in the final-state part alone). In tests on a few insulators and semiconductors, a line moved by 0.03 eV on average and 0.16 at most with the holes twice as far apart, at the same coverage (21 holes, in PBEsol); by 0.03 eV on average and 0.10 at most with a thicker slab (9 holes, in PBEsol); by 0.01 eV on average and 0.08 at most with a finer k-mesh (15 holes, in PBEsol); by 0.03 eV on average and 0.13 at most with a cutoff of 600 eV and exact projectors (9 holes, in r²SCAN). Between our thin slabs of one compound, the distance of the substrate's own lines from each other varies by up to about 0.4 eV (0.7 in SrTiO₃). No shift of a surface species from a free molecule was checked against measurements, and such a one also has the error of the face's vacuum level. The lines are for this coverage, and include the field of the species in the other cells. In three PBEsol tests outside metals, a quarter of the coverage moved a line by 0.14 to 0.37 eV, or 14 to 27% of the species' change to the vacuum level. A line also depends on its structure: bonds 0.02 Å shorter moved one molecule's Hf 4f by 0.22 eV.", "substrate": {"about": "Its own lines are of a hole on one atom near the clean slab's middle, which is only 3 Å under its outermost atoms, moved by their initial-state shifts to the mean of that element's atoms there.", "binding_energy_eV": {"Al 2p3/2": {"r²SCAN": 78.69, "HSE06": 78.57, "PBEsol": 78.47}, "O 1s": {"r²SCAN": 535.34, "HSE06": 535.24, "PBEsol": 535.46}}, "electronic_permittivity_in_the_slab's_middle_in_r²SCAN": 3.2, "change_of_the_vacuum_level_from_the_clean_face's_in_r²SCAN_eV": -1.4}, "lines": [{"line": "W 4f7/2", "atom": "W1", "which_is": "W in W(CO)6, bonded to 6 C", "atoms_like_it_with_itself": 1, "bond_lengths_ang": {"C": [2.02, 2.02, 2.02, 2.07, 2.07, 2.07]}, "height_over_the_clean_face's_outermost_heavy_atom_ang": 4.1, "doubt": "Its energy was slow to settle, probably as electrons drifted into a level that the hole pulls down. So every functional's value may include some or all of that transfer, and a measured line may be split, or lie higher. ", "binding_energy_eV": {"r²SCAN": 39.0, "HSE06": 38.78, "PBEsol": 38.86}, "in_r²SCAN": {"bader_charge_without_and_with_the_hole_e": [1.59, 1.33], "species'_gain_of_bader_electrons_with_the_hole": 0.16, "correction_for_the_hole's_images_already_included_eV": 2.72}}, {"line": "O 1s", "atom": "O2", "which_is": "O in W(CO)6, bonded to C, and to Al of the surface", "atoms_like_it_with_itself": 3, "bond_lengths_ang": {"C": [1.15], "surface Al": [2.11]}, "height_over_the_clean_face's_outermost_heavy_atom_ang": 2.2, "rerun": "So r²SCAN and HSE06 were run again from r²SCAN's own ground state, which stops sooner, with less of that transfer, and those are the values here. Where a transfer is real, the first value may be the better one. PBEsol's correction for the images takes the new dipole too. At first r²SCAN gave 540.52 eV.", "doubt": "Its energy was slow to settle, probably as electrons drifted into a level that the hole pulls down. So every functional's value may include some or all of that transfer, and a measured line may be split, or lie higher. ", "binding_energy_eV": {"r²SCAN": 540.71, "HSE06": 540.72, "PBEsol": 540.61}, "shifts": [{"from": "the substrate's own line", "eV": {"r²SCAN": 5.38, "HSE06": 5.48, "PBEsol": 5.15}, "initial-state_part_in_r²SCAN_eV": 5.64, "final-state_part_in_r²SCAN_eV": -0.26}], "in_r²SCAN": {"bader_charge_without_and_with_the_hole_e": [-1.21, -0.75], "species'_gain_of_bader_electrons_with_the_hole": 0.16, "correction_for_the_hole's_images_already_included_eV": 2.67}}, {"line": "C 1s", "atom": "C3", "which_is": "C in W(CO)6, bonded to O and W", "atoms_like_it_with_itself": 6, "bond_lengths_ang": {"O": [1.14], "W": [2.07]}, "height_over_the_clean_face's_outermost_heavy_atom_ang": 5.3, "binding_energy_eV": {"r²SCAN": null, "HSE06": null, "PBEsol": null}, "in_r²SCAN": {"range_of_the_like_atoms'_initial-state_shifts_from_this_one_eV": [0.0, 0.23]}}, {"line": "O 1s", "atom": "O4", "which_is": "O in W(CO)6, bonded to C", "atoms_like_it_with_itself": 3, "bond_lengths_ang": {"C": [1.14]}, "height_over_the_clean_face's_outermost_heavy_atom_ang": 5.9, "rerun": "So r²SCAN and HSE06 were run again from r²SCAN's own ground state, which stops sooner, with less of that transfer, and those are the values here. Where a transfer is real, the first value may be the better one. PBEsol's correction for the images takes the new dipole too. At first r²SCAN gave 540.32 eV.", "doubt": "Its energy was slow to settle, probably as electrons drifted into a level that the hole pulls down. So every functional's value may include some or all of that transfer, and a measured line may be split, or lie higher. ", "binding_energy_eV": {"r²SCAN": 540.67, "HSE06": 540.74, "PBEsol": 540.53}, "shifts": [{"from": "the substrate's own line", "eV": {"r²SCAN": 5.33, "HSE06": 5.5, "PBEsol": 5.07}, "initial-state_part_in_r²SCAN_eV": 5.54, "final-state_part_in_r²SCAN_eV": -0.21}], "in_r²SCAN": {"bader_charge_without_and_with_the_hole_e": [-1.11, -0.66], "species'_gain_of_bader_electrons_with_the_hole": 0.24, "correction_for_the_hole's_images_already_included_eV": 2.74}}, {"line": "Al 2p3/2", "atom": "Al5", "which_is": "surface Al bonded to 3 O, and to O of the species", "atoms_like_it_with_itself": 3, "bond_lengths_ang": {"O": [1.69, 1.69, 1.7], "species O": [2.11]}, "height_over_the_clean_face's_outermost_heavy_atom_ang": 0.1, "binding_energy_eV": {"r²SCAN": 78.94, "HSE06": 78.89, "PBEsol": 78.8}, "shifts": [{"from": "the substrate's own line", "eV": {"r²SCAN": 0.24, "HSE06": 0.32, "PBEsol": 0.32}, "initial-state_part_in_r²SCAN_eV": -0.09, "final-state_part_in_r²SCAN_eV": 0.33}], "in_r²SCAN": {"bader_charge_without_and_with_the_hole_e": [2.47, 2.94], "correction_for_the_hole's_images_already_included_eV": 2.39}}], "agreement_of_the_functionals": {"shifts_whose_sign_they_agree_on": 3, "shifts_whose_sign_they_disagree_on": 0, "their_mean_span": "0.28 eV, or 8% of the shifts' mean size"}, "clean_face's_top_atoms'_binding_energies_in_r²SCAN_eV": ["Al bonded to 3 O, 0.0 Å deep: 79.04", "O bonded to 3 Al, 0.1 Å deep: 535.48", "Al bonded to 6 O, 1.0 Å deep: 78.19", "Al bonded to 6 O, 1.3 Å deep: 78.65"], "structure": {"about": "In Å, with z along the outward normal. The atoms with lines are numbered, and the rest of the species and the slab's nearest atoms follow.", "cell_ang": [[12.576, 0.0, 0.0], [-6.288, 10.891, 0.0], [0.0, 0.0, 23.0]], "atoms": ["W1 0.00 0.00 0.00", "O2 -0.80 -2.44 -1.86", "C3 -1.66 -0.35 1.18", "O4 0.82 2.51 1.83", "Al5 -0.90 -2.59 -3.97", "O -2.58 -0.55 1.83", "C 0.53 1.61 1.18", "C -1.10 1.22 -1.18", "O -1.72 1.91 -1.86", "C 1.14 -1.26 1.18", "O 1.77 -1.96 1.82", "C -0.51 -1.55 -1.19", "C 1.60 0.34 -1.19", "O 2.51 0.54 -1.86", "O 0.66 -3.17 -4.26", "O -2.19 -3.65 -4.25", "O -1.17 -0.94 -4.24", "Al 2.70 0.53 -3.97", "Al -1.80 2.08 -3.97", "O -0.23 1.49 -4.24", "O 1.40 -0.54 -4.24", "O 2.41 2.17 -4.26", "O -3.09 1.01 -4.26", "O -2.42 -1.96 -6.40", "O -0.69 -4.22 -6.40", "O 0.40 -1.59 -6.40", "Al -1.80 -5.18 -5.11", "Al 1.78 -2.06 -5.12", "Al -2.68 -0.51 -5.12", "O 4.26 -0.06 -4.25", "O -2.08 3.73 -4.25", "O -3.81 -1.62 -4.24", "O -0.28 -5.59 -4.24", "Al -3.58 -3.10 -5.39", "Al 0.89 -4.65 -5.39", "Al 0.00 0.00 -5.40", "Al -0.90 -2.59 -7.27"]}, "run_times": ["the ground state of a slab in VASP, in PBEsol and then r²SCAN and then HSE06, with its answer to a field (153 atoms): 1,996 s on 16 vCPUs (Intel Xeon).", "a core hole of a slab in VASP, in PBEsol and then r²SCAN and then HSE06, 5 runs (153 atoms): 1,192 to 3,017 s each on 16 vCPUs (AMD EPYC, Intel Xeon).", "a core hole of a slab in VASP, in r²SCAN and then HSE06, 2 runs (153 atoms): 1,671 to 3,094 s each on 16 vCPUs (AMD EPYC)."]}